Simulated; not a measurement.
{"formula": "Hf4Mo2Ga3C3", "space_group": "C2/c", "property": "Bader charges", "method": {"name": "r²SCAN, with Bader's analysis of the density", "program": "our DFT code", "known_error": "In our tests on over 100 crystals, our DFT code's and VASP's mean charges of an element differed by 0.01 e in the median, and by about 0.3 e at most, in perchlorates, where our DFT code's match a calculation with all the electrons."}, "notes": ["A Bader charge is not an oxidation state: in a salt it's usually smaller, and in an alloy it also counts how the atoms share the space.", "Our own script averages the atoms' charges, and gives any maximum of the density on a bond between two like atoms of a non-metal or metalloid to those atoms.", "Electrons between the atoms, as in an electride, count as an atom's unless the density has a maximum there.", "The values leave out spin–orbit coupling."], "values": {"mean_charges_e": {"Hf": 1.69, "Mo": 0.75, "Ga": -0.82, "C": -1.93}, "mean_basin_volumes_Å3": {"Hf": 13.2, "Mo": 14.8, "Ga": 20.2, "C": 11.8}}, "structure": {"cell": {"a": 9.552, "b": 5.53, "c": 13.885, "beta": 103.25}, "sites": [["Hf", "8f", 0.1151, 0.0809, 0.0962], ["Hf", "8f", 0.2169, 0.0853, 0.4038], ["Mo", "8f", 0.0595, 0.4144, 0.9191], ["Ga", "4e", 0, 0.8681, 0.25], ["Ga", "8f", 0.1431, 0.442, 0.2492], ["C", "4c", 0.25, 0.25, 0], ["C", "8f", 0.0832, 0.2502, 0.5]], "relaxed_in": "r²SCAN", "starting_structure": "a calculated one from the Open Quantum Materials Database"}, "ground_state": {"method": "r²SCAN", "program": "our DFT code", "energy_above_hull_meV_per_atom": 50, "magnetic_order": "none"}, "run_times": {"this_property": ["Our DFT code, r²SCAN single point with Bader charges (24 atoms, 300 k-points): 29 s on 16 vCPUs (AMD EPYC)."]}}